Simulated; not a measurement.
{"formula": "Sc4Hf4Zr", "space_group": "C2/m", "property": "relaxed structure and formation energy", "method": {"name": "r²SCAN", "program": "dft", "known_error": "On alloys and other crystals with few anions or none in our tests, it missed measured formation enthalpies by 0.05 eV per atom and volumes by 1.5% on average. Its competing phases and elements may have used any of our builds. Put on one zero, their energies agreed within 0.13 meV per atom in nine of ten, but about one magnetic run in fifty ended in another state."}, "notes": ["A learned potential took the relaxation's first steps, and DFT finished it. No distortion of lower symmetry was looked for, except any that an order of spins or orbitals brings, so the crystal may be unstable against one.", "The values with spin–orbit coupling rest on a further run, with no atom moved. All the others leave it out.", "The hull is built from a list of measured and predicted phases of these elements, in the same method. Most of those were relaxed by a learned potential and then loosely by DFT, which in a few left the potential's cell as it was.", "In our tests the cohesive energies of 22 transition metals missed by 0.4 eV per atom on average, and a compound carries its elements' errors in proportion.", "The states at the Fermi level are averaged over about 0.1 eV.", "A label such as Sc1 counts that element's sites, in the structure's order.", "The formation energy is relative to hcp Sc (ferromagnetic in r²SCAN, unlike the real metal; the moments lower that metal by about 40 meV per Sc atom), hcp Hf and ω-Zr (lower in r²SCAN than its usual form).", "Our list of phases has no other structure of this formula, so none was compared."], "structure": {"cell": {"a": 15.48, "b": 3.204, "c": 8.636, "beta": 101.14}, "sites": [["Sc", "4i", 0.1515, 0, 0.5797], ["Sc", "4i", 0.1736, 0, 0.2349], ["Hf", "4i", 0.3355, 0, 0.083], ["Hf", "4i", 0.4905, 0, 0.6773], ["Zr", "2a", 0, 0, 0]], "relaxed_in": "r²SCAN", "before_relaxation": {"source": "a calculated one from the Alexandria database", "space_group": "C2/m", "cell": {"a": 15.446, "b": 3.203, "c": 8.619, "beta": 101.08}, "sites": [["Sc", "4i", 0.1517, 0, 0.5815], ["Sc", "4i", 0.1737, 0, 0.2354], ["Hf", "4i", 0.3355, 0, 0.0825], ["Hf", "4i", 0.4899, 0, 0.6767], ["Zr", "2a", 0, 0, 0]]}}, "values": {"formation_energy_eV_per_atom": 0.038, "energy_above_hull_meV_per_atom": 46, "cohesive_energy_eV_per_atom": 5.21, "band_gap_eV": 0.0, "states_at_fermi_level_per_eV_per_atom": 0.94, "unenhanced_sommerfeld_coefficient_mJ_per_K2_per_mol_of_atoms": 2.21, "density_g_per_cm3": 7.79, "volume_Å3_per_atom": 23.34, "magnetic_order": "none", "formation_energy_with_spin_orbit_eV_per_atom": 0.036, "band_gap_with_spin_orbit_eV": 0.0, "states_at_fermi_level_with_spin_orbit_per_eV_per_atom": 0.98, "dimensions_of_bonding": 3, "is_polar": false, "nearest_neighbours_Å": {"Sc–Zr": 3.04, "Sc–Hf": 3.05, "Hf–Hf": 3.06, "Sc–Sc": 3.06}, "neighbours": {"Sc1": "5 Sc (1 at 3.06, 2 at 3.20 and 2 at 3.28 Å) and 6 Hf (2 at 3.21, 2 at 3.23 and 2 at 3.30 Å)", "Sc2": "1 Zr at 3.04 Å, 5 Hf (1 at 3.05, 2 at 3.16 and 2 at 3.22 Å) and 5 Sc (1 at 3.06, 2 at 3.20 and 2 at 3.28 Å)", "Hf1": "5 Sc (1 at 3.05, 2 at 3.16 and 2 at 3.30 Å), 5 Hf (1 at 3.06, 2 at 3.19 and 2 at 3.20 Å) and 2 Zr at 3.20 Å [anticuboctahedron]", "Hf2": "4 Hf (1 at 3.06, 1 at 3.13 and 2 at 3.20 Å), 2 Zr at 3.19 Å and 6 Sc (2 at 3.21, 2 at 3.22 and 2 at 3.23 Å) [anticuboctahedron]", "Zr": "2 Sc at 3.04 Å, 8 Hf (4 at 3.19 and 4 at 3.20 Å) and 2 Zr at 3.20 Å [cuboctahedron]"}, "lowest_mixture_of_other_formulas": [{"formula": "ScHf5", "space_group": "P-62m", "share_of_atoms": 0.467, "formation_energy_eV_per_atom": -0.006, "structure_is_from": "the Materials Project"}, {"formula": "Sc", "share_of_atoms": 0.367}, {"formula": "HfZr2", "space_group": "P6/mmm", "share_of_atoms": 0.167, "formation_energy_eV_per_atom": -0.03, "structure_is_from": "OQMD"}], "energy_above_that_mixture_meV_per_atom": 46}, "notes_on_the_results": {"notes": ["No lower state came from starting with parallel or opposed spins."]}, "run_times": {"relaxation_and_ground_state": ["The learned potential PET-MAD, first guess at the structure, which DFT may not use (9 atoms): 16 s on 4 vCPUs (AMD EPYC).", "r²SCAN single point, 3 runs (9 atoms): from 19 s (180 k-points, light settings) to 36 s (60 k-points, spin-polarised) on 4 vCPUs (Intel Xeon), summing to 84 s.", "r²SCAN single point, 18 runs: from 8 s (9 atoms, 180 k-points, spin-polarised, light settings) to 67 s (18 atoms, 96 k-points, spin-polarised, light settings) on 16 vCPUs, summing to 5.6 min.", "r²SCAN relaxation (9 atoms, 192 k-points, 5 steps): 18 s on 16 vCPUs (AMD EPYC).", "r²SCAN single point with band energies (9 atoms, 240 k-points, bands at 320 k-points): 30 s on 16 vCPUs (Intel Xeon).", "r²SCAN single point with density of states (9 atoms, 108 k-points, 864-point k-mesh for the density of states): 8 s on 16 vCPUs (AMD EPYC).", "r²SCAN+SOC single point with density of states (9 atoms, 108 k-points, 864-point k-mesh for the density of states): 31 s on 16 vCPUs (AMD EPYC).", "Together these used 2.0 vCPU-hours."]}}